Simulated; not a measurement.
{"formula": "K2CaCeSe4", "space_group": "P2/m", "property": "spin–orbit splittings at the band edges", "method": {"name": "r²SCAN with spin–orbit coupling", "program": "dft", "known_error": "In our tests on 11 semiconductors with no atom heavier than tellurium, r²SCAN's split-off energies were typically 5% under the measured ones (in Carrier and Wei, arXiv:cond-mat/0403409), while its gaps are usually too narrow, and its spin splittings have had only one test against measurement (Sakano et al., arXiv:1205.3005)."}, "notes": ["The bands, and so the gap, were made self-consistent with spin–orbit coupling, with no atom moved.", "The crystal has an inversion, which with time reversal keeps every level twofold, so no band's spins are split.", "Coordinates of k are in the reciprocal axes of the conventional cell.", "The remaining notes are on the crystal's structure and ground state.", "r²SCAN leaves the 4f electron of trivalent Ce at the Fermi level, which can make an insulator a metal. A partly filled 4f shell has several states in r²SCAN, and a calculation can end in one that is up to 0.1 eV per atom above the lowest."], "caution": "The crystal's structure or ground state is in some doubt; see the notes after the results.", "values": {"r²SCAN_gap_without_the_coupling_eV": 0.99, "r²SCAN_gap_with_the_coupling_eV": 0.83, "valence_top_at": "zone-boundary point k = (0.5, 0, −0.5)", "conduction_bottom_at": "near k = (0.17, 0.5, 0.33)", "valence_spin_splitting_meV": 0, "valence_spin_splitting_coefficient_α_eV_Å": 0, "conduction_spin_splitting_meV": 0, "conduction_spin_splitting_coefficient_α_eV_Å": 0}, "structure": {"cell": {"a": 7.332, "b": 4.297, "c": 7.902, "beta": 108.08}, "sites": [["K", "1a", 0, 0, 0], ["K", "1e", 0.5, 0.5, 0], ["Ca", "1f", 0, 0.5, 0.5], ["Ce", "1g", 0.5, 0, 0.5], ["Se", "2m", 0.249, 0, 0.7081], ["Se", "2n", 0.2724, 0.5, 0.2915]], "relaxed_in": "r²SCAN+rVV10", "starting_structure": "a calculated one from the Alexandria database"}, "ground_state": {"method": "r²SCAN+rVV10", "program": "dft", "energy_above_hull_meV_per_atom": 6, "magnetic_order": "none"}, "notes_on_the_results": {"notes": ["Without the coupling, neither edge is a threefold level that lies clear of the other bands, so no split-off energy is given.", "The remaining notes are on the crystal's structure and ground state.", "At its size, the gap in r²SCAN+rVV10 is typically 20 to 40% too narrow, by our tests, and can be under half the real one.", "Its Ce comes out tetravalent, with no moment, which is doubtful in a compound without N, O, F or Cl: in our tests Ce was trivalent in all 30 such compounds that had a gap and a measured structure, though most of their formulas ask for that. So the real crystal, if it exists, may have moments on Ce, and then a narrower gap or none, whatever the method's usual error."]}, "run_times": {"this_property": ["r²SCAN single point, 2 runs (8 atoms): 5 s (36 k-points) and 11 s (168 k-points) on 4 vCPUs (AMD EPYC).", "r²SCAN single point with band energies (8 atoms, 100 k-points, bands at 145 k-points): 6 s on 16 vCPUs (AMD EPYC).", "r²SCAN single point with band energies (8 atoms, 100 k-points, bands at 25 k-points): 11 s on 4 vCPUs (AMD EPYC).", "r²SCAN+SOC single point with band energies (8 atoms, 60 k-points, with a search for the band edges over many further k-points): 8 s on 16 vCPUs (Intel Xeon).", "Together these used 5.5 vCPU-minutes."]}}